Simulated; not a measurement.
{"property": "binding of a point defect to a dislocation", "host": "GaP", "host_structure": "zinc-blende", "dislocation": "perfect screw dislocation", "burgers_vector": "1/2⟨110⟩, 3.86 Å long", "line": "⟨110⟩", "form": "glide set, reconstructed with a double period, which in r²SCAN lies 0.04 eV/Å above the lowest form found", "defect": "B in place of Ga", "series": ["Substitutes for Ga, and its vacancy, at the perfect screw dislocation (glide set) in GaP, by defect", "B in place of Ga at the dislocations of GaP, by dislocation"], "definition": "The defect's energy in the perfect crystal less that at its best place found at the core, each over the same cell without it, so that a positive value means attraction. The defect is defined by the atoms added and removed, and may take any shape. The main value has the Fermi level at the middle of each method's own gap, and on each side the charge that HSE06 makes stable there, among those found. The cores' own bands keep their filling.", "cell": "A periodic cell of 576 atoms, 15.4 Å long along the line, has two straight dislocations of opposite sign. Each lies 19 Å from the nearest other, and the cell was strained to cancel its mean stress, except along the line. They were begun undissociated, and the cell is too small for widely split partials. One dislocation takes the defect.", "method": "Plane-wave PAW DFT in our DFT code, at 0 K, with no vibrations or spin–orbit coupling. Every run has a cutoff of 330 eV (the middle of its fade, and below the program's default for many elements) and Gaussian smearing of 0.01 eV. r²SCAN relaxed the structures, at its own lattice. The values in HSE06 and a dielectric-dependent r²SCAN hybrid (10.7% exact exchange, which is 1/ε∞ in r²SCAN) are single points on those. Each supercell's energy follows our DFT code's search for lower electronic states, magnetic ones included. The reference is a perfect supercell of 576 atoms with the same length along the line. Forces are under 0.02 eV/Å, at the k-point (¼, ¼, ¼). Charged cells have Kumagai and Oba's correction, with r²SCAN's static permittivity (a mean of 11.4), and the two cells are aligned by the potential at the atoms farthest from the cores. A charge counts only where our own test finds its carriers bound to the defect, and not spread through the cell or along a core. A carrier that only a hybrid's own relaxation would trap is missed.", "search": "At the core the learned potential PET-MAD made 63 relaxations, from unlike sites and from random leaps. At each charge of the main search another learned potential relaxed 42 starts. DFT relaxed 26 structures: the lowest of those and some sites picked for their strain or bonding, and at other charges its own lowest and some with a bond opened. The perfect crystal was searched likewise, with 4 in DFT.", "known_errors": "This kind of calculation missed its small check against measurements. In Si, r²SCAN binds neutral O 44% and neutral B 90% more strongly than measured, and neutral Au 53% more weakly, though measurements average over sites. A weaker check of sites, mostly against images of nitride alloys, passed with 9 of 10: in eight cases in GaN, AlN and diamond (four from one experiment) r²SCAN puts the solute on the observed side of the core, as its size alone would, and in GaN it picks the dislocation that gathers more Al, but not the one that gathers more Mg. Binding energies in other hosts, and the charge levels, are unchecked. In 15 repeats, a cell with 1.8 times the atoms changed r²SCAN's binding by 0.025 eV (3%) on average, and by up to 0.08 eV (20%) for a charged dopant in GaAs. In 5, a longer line changed it by 0.016 eV (1%) on average. In 29 random cases, two searches from different seeds, one twice as wide and neither with exchanges of atoms, gave main values within 0.05 eV in 25. For a vacancy and an interstitial in SiC they differed by 0.6 and 0.7 eV (19 and 66%). In 6 cases the energy at some charge differed by over 0.1 eV, so the other charges and the levels are less sure. On 67 bindings in 14 semiconductors, r²SCAN in VASP differed by 0.024 eV (2%) on average, and at most by 0.18 eV (43%), for Cu in InP. That leaves out five in which VASP ended in another spin state, and those in which it gave no value. In 58 tests of r²SCAN, PBEsol and RPBE on small cells, these settings gave forces within 0.5% of those at 600 eV with the default cores.", "charge": {"at_the_core": 0, "in_the_perfect_crystal": 0}, "binding_energy_eV": {"r²SCAN": 0.13, "HSE06": 0.12, "dielectric-dependent r²SCAN hybrid": 0.13}, "agreement": "All find attraction. They span 0.01 eV, or 8% of their mean size.", "second_code": {"about": "r²SCAN single points on the same structures and k-points, in VASP at 520 eV with its own PAW files and from the same starting moments, with the charge 0 on both sides.", "binding_eV": {"VASP": -0.5, "our DFT code": 0.13}}, "by_charge": {"+2": {"r²SCAN at the core": "3 P at 1.93–1.97 Å, 0.0 μB", "r²SCAN in the perfect crystal": "leaves holes in a band"}, "+1": {"r²SCAN at the core": "3 P at 1.91–1.96 Å, 1.0 μB", "r²SCAN in the perfect crystal": "not calculated"}, "0": {"r²SCAN at the core": "4 P at 2.02–2.11 Å, 0.0 μB", "r²SCAN in the perfect crystal": "4 P at 2.07 Å, 0.0 μB", "binding_eV": {"r²SCAN": 0.13, "HSE06": 0.12}}, "−1": {"r²SCAN at the core": "4 P at 2.02–2.10 Å, 1.0 μB", "r²SCAN in the perfect crystal": "not calculated"}, "−2": {"r²SCAN at the core": "3 P + 1 Ga at 1.99–2.26 Å, 0.0 μB", "r²SCAN in the perfect crystal": "leaves electrons in a band"}}, "charge_levels": {"about": "Transitions between the charges that count, in eV above the perfect crystal's valence edge, so with no shallow, hydrogen-like ones. HSE06 has only the charges that r²SCAN makes stable, or nearly so, in or near its gap, at the core or in the crystal. The core's are given only within the window in which the clean core stays neutral, as judged by the clean array's bands and by opening a bond to trap two carriers. Here it's narrowed by a deeper trap, which separate runs found by relaxing a guest's charged form without the guest.", "r²SCAN": {"crystal's_gap": 1.85, "in_the_perfect_crystal": "none found", "window": [0.16, 1.29], "at_the_core": {"+2/0": 0.26}, "binding_eV_with_the_Fermi_level_at_the_window's_ends": [0.33, 0.16]}, "HSE06": {"crystal's_gap": 2.23, "in_the_perfect_crystal": "none found", "window": [0.4, 1.68], "at_the_core": {"+2/0": 0.51, "0/−2": 1.62}, "binding_eV_with_the_Fermi_level_at_the_window's_ends": [0.35, 0.24]}}, "by_place": {"about": "r²SCAN's binding at each unlike place that it relaxed, with the charge 0 there and in the perfect crystal.", "columns": ["x from the core's middle (Å)", "y", "the clean site's volume (% over the crystal's)", "nearest atoms", "binding (eV)"], "rows": [[-4.3, 0.6, -3.0, "4 P at 2.02–2.11 Å", 0.13], [-2.1, 3.9, -2.8, "4 P at 2.02–2.11 Å", 0.11], [2.6, 0.5, -0.3, "4 P at 2.00–2.18 Å", 0.05], [-1.2, 0.8, 8.3, "3 P at 1.87–1.96 Å", 0.05], [-1.2, 0.8, 8.1, "3 P at 1.86–1.96 Å", 0.05], [9.4, -8.9, 0.2, "4 P at 2.07 Å", -0.02, "between the dislocations"], [-1.1, 0.8, 8.1, "3 P at 1.98–2.04 Å", -0.12], [-1.1, 0.8, 8.1, "3 P + 1 Ga at 2.00–2.32 Å", -0.36]]}, "structures_in_r²SCAN": {"about": "Of the main states. Atoms are given in Å from the guest, with z along the line, and at the core y normal to {111}. The crystal's nearest neighbours are 2.36 Å apart. A Löwdin charge depends on its basis, and suits only a comparison of the two places.", "clean_core": {"period_ang": 7.71, "in_7.71_ang_of_line": {"rings_of_3_4_5_or_7_atoms": {"5": 4, "7": 8}, "atoms_without_their_four_usual_neighbours": {"Ga bonded to 1 Ga and 3 P": 2, "P bonded to 3 Ga and 1 P": 2}}, "shortest_and_longest_bonds_ang": {"Ga–P": [2.3, 2.52], "P–P": [2.3, 2.3], "Ga–Ga": [2.62, 2.62]}, "least_and_greatest_bond_angle_deg": [91, 127]}, "at_the_core": {"ang_from_the_core's_middle": 4.4, "clean_site's_Voronoi_volume_percent_over_the_crystal's": -3.0, "clean_site's_neighbours": {"P": 4}, "electron's_potential_energy_at_the_clean_site_over_the_far_atoms'_eV": 0.13, "nearest_atoms": "4 P at 2.02–2.11 Å", "ang_off_its_site": 0.04, "host_atoms_that_moved_over_0.3_bonds": 0, "Lowdin_charge_e": -0.4, "moment_added_to_the_cell_muB": 0.0, "atoms": ["B 0.00 0.00 0.00", "P 0.99 -0.71 -1.61", "P -1.90 -0.70 0.10", "P 0.03 2.08 -0.23", "P 1.07 -0.65 1.70", "Ga 3.25 0.14 1.06", "Ga 3.22 0.09 -1.53", "Ga 1.31 -3.07 -1.30", "Ga -1.07 3.08 1.63", "Ga -3.18 -0.01 -1.82", "Ga -1.99 -3.08 0.43", "Ga -3.16 -0.01 1.98", "Ga 0.11 0.03 3.78", "Ga 0.11 0.03 -3.78", "Ga 2.20 3.15 -0.53", "Ga -1.07 3.07 -2.15", "Ga 1.26 -3.02 2.42"]}, "in_the_perfect_crystal": {"nearest_atoms": "4 P at 2.07 Å", "ang_off_its_site": 0.0, "host_atoms_that_moved_over_0.3_bonds": 0, "Lowdin_charge_e": -0.39, "moment_added_to_the_cell_muB": 0.0, "relaxation_volume_from_the_cell's_pressure_ang3": -20.5, "atoms": ["B 0.00 0.00 0.00", "P 0.00 2.07 0.00", "P -1.95 -0.69 0.00", "P 0.98 -0.69 1.69", "P 0.98 -0.69 -1.70", "Ga -1.09 3.07 1.89", "Ga -1.09 3.07 -1.89", "Ga -3.25 0.00 1.89", "Ga -3.25 0.00 -1.89", "Ga 2.18 3.07 0.00", "Ga -2.17 -3.08 0.00", "Ga 3.26 0.00 1.88", "Ga 1.08 -3.08 -1.88", "Ga 3.26 0.00 -1.88", "Ga 1.08 -3.08 1.88", "Ga -0.01 0.00 3.78", "Ga -0.01 0.00 -3.78"]}}, "run_times": ["r²SCAN relaxation of the host alone in the dipole's cell, with a search for lower electronic states, in our DFT code (576 atoms): 46 s on one H200.", "a search of a defect's sites and shapes, with the learned potential PET-MAD, 2 runs (576 atoms): 188 to 376 s each on 16 vCPUs (AMD EPYC, AMD EPYC 9755).", "r²SCAN relaxation of the defect in the dipole's cell, with a search for lower electronic states, in our DFT code, 26 runs (576 atoms): 43 to 145 s each on one H100.", "relaxations with a learned potential, and not DFT, 8 runs (576 atoms): 4 to 11 s each on one shared H100.", "r²SCAN relaxation of the host after the guest has left, in the dipole's cell, with a search for lower electronic states, in our DFT code, 3 runs (576 atoms): 49 to 60 s each on one H100.", "HSE06 single point of the defect in the dipole's cell, with a search for lower electronic states, in our DFT code, 5 runs (576 atoms): 86 to 103 s each on one H100.", "HSE06 single point of the host alone in the dipole's cell, with a search for lower electronic states, in our DFT code (576 atoms): 79 s on one H200.", "r²SCAN relaxation of carriers that the clean core traps, in the dipole's cell, with a search for lower electronic states, in our DFT code, 4 runs (576 atoms): 43 to 82 s each on one H200.", "HSE06 single point of carriers that the clean core traps, in the dipole's cell, with a search for lower electronic states, in our DFT code (576 atoms): 101 s on one H100.", "HSE06 single point of carriers that the clean core traps, in the dipole's cell, with a search for lower electronic states, in our DFT code, 2 runs (576 atoms): 78 to 92 s each on one H200.", "dielectric-dependent r²SCAN hybrid single point of the defect in the dipole's cell, with a search for lower electronic states, in our DFT code (576 atoms): 117 s on one H100.", "dielectric-dependent r²SCAN hybrid single point of the host alone in the dipole's cell, with a search for lower electronic states, in our DFT code (576 atoms): 114 s on one H200.", "r²SCAN relaxation of the host alone in the perfect supercell, with a search for lower electronic states, in our DFT code (576 atoms): 35 s on one H200.", "r²SCAN relaxation of the defect in the perfect supercell, with a search for lower electronic states, in our DFT code, 4 runs (576 atoms): 42 to 54 s each on one H100.", "HSE06 single point of the defect in the perfect supercell, with a search for lower electronic states, in our DFT code (576 atoms): 89 s on one H100.", "HSE06 single point of the host alone in the perfect supercell, with a search for lower electronic states, in our DFT code (576 atoms): 79 s on one H200.", "dielectric-dependent r²SCAN hybrid single point of the defect in the perfect supercell, with a search for lower electronic states, in our DFT code (576 atoms): 122 s on one H100.", "dielectric-dependent r²SCAN hybrid single point of the host alone in the perfect supercell, with a search for lower electronic states, in our DFT code (576 atoms): 112 s on one H200."]}